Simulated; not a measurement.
{"formula": "Ag2B2SeS3", "space_group": "C2", "property": "point defect", "of": {"defect": "interstitial H"}, "method": {"name": "r²SCAN supercell at one k-point, searched from several starting structures in PBEsol, corrected for its size, and set against HSE06's band edges", "program": "VASP 6.6.1, with our DFT code for the band edges and the permittivity, and pydefect 0.10.1 for the correction", "known_error": "Hydrogen's levels were 0.07 eV from measured ones on average in eight semiconductors; formation energies were 0.5 eV off for Schottky and Frenkel pairs, nearly all in halides, and a like calculation of neutral oxygen vacancies was 0.8 eV off."}, "notes": ["Charges from +1 to −1 were calculated, in a supercell of 48 atoms whose images lie 9.8 Å apart. There, at one mean-value k-point, away from Γ, VASP relaxed 14 defect structures with PBEsol, and then, with r²SCAN, the best at each charge that the defect held. A relaxation stops, often at its first step in the second functional, once it is predicted to gain under 4 meV more in the first or 8 meV in the second, and that gain is counted. One that runs out of steps may have up to 50 meV left. The size correction (after Kumagai and Oba) uses a static permittivity of 9.3 to 10.5 by axis.", "Only its likeliest places were calculated, so a lower one may have been missed. Only the nearest neighbours are listed, so longer bonds may be left out. HSE06 often makes so wide a gap too narrow, by a few tenths of an eV or, in the widest, by over 2 eV, so levels may lie further from one edge or both than is given, and one just inside the true gap may be missed. The edges' error also passes into the formation energies of charged states, and of those with a shallow or localised carrier.", "The remaining notes are on the crystal's structure and ground state.", "r²SCAN puts Cu's and Ag's filled d levels too high, so such a compound's gap is typically 0.6 to 1.1 eV too narrow, and can close."], "caution": "Some of these results are doubtful; see the notes after them.", "values": {"host_band_gap_eV": 2.75, "stable_charges": [1, -1], "transition_levels": [{"charges": "+1/-1", "above_valence_band_eV": 1.01, "below_conduction_band_eV": 1.73}], "formation_energy_with_fermi_level_at_valence_band_top_eV": {"+1": 0.62, "0": 2.43, "-1": 2.65}, "formation_energy_with_fermi_level_in_mid_gap_eV": 1.27, "growth_for_these_energies": {"favours_the_defect": "most", "chemical_potentials_from_elements_at_0_K_eV": {"H": -0.71}, "in_equilibrium_with": ["H₂ gas at 1000 K and 1 bar"]}}, "structure": {"cell": {"a": 10.075, "b": 5.472, "c": 5.699, "beta": 121.21}, "sites": [["Ag", "4c", 0.1391, 0, 0.8991], ["B", "4c", 0.1289, 0.463, 0.3893], ["Se", "2a", 0, 0.6348, 0], ["S", "2b", 0, 0.296, 0.5], ["S", "4c", 0.2593, 0.2235, 0.3529]], "relaxed_in": "r²SCAN", "starting_structure": "a guess, made by putting other elements into a known structure and scaling its cell"}, "ground_state": {"method": "r²SCAN", "program": "our DFT code", "energy_above_hull_meV_per_atom": 83, "magnetic_order": "none"}, "notes_on_the_results": {"notes": ["Aligned by the mean electrostatic potential, HSE06's valence-band top lies 0.46 eV below r²SCAN's, and its conduction-band bottom 0.12 eV above r²SCAN's, whose gap is 2.17 eV with the supercell's settings. Unless it is said below, a deep level stays put while those edges move, so its depth changes by that edge's shift.", "The level (+1/−1) takes more than one electron at once (negative U), and there the charge 0 lies 0.80 eV higher.", "At a charge of +1, it has 1 S at 1.35 Å. At a charge of −1, it has 1 B at 1.19 Å, and one B atom has moved 1.2 Å towards it.", "At a charge of 0 and −1 at least one starting structure didn't settle, or rearranged the whole cell, and is left out.", "H₂ is taken as no richer than at 1000 K and 1 bar, and all else is at 0 K. Steam and hydrogen's other gaseous compounds are counted only as solids at 0 K, so in a crystal that hydrogen reduces easily the true formation energy is higher. With the Fermi level less than 0.10 eV below the conduction-band bottom its energy is below zero, so it would form until it had pushed the Fermi level back."]}, "run_times": {"this_property": ["Our DFT code, r²SCAN single point (8 atoms, 72 k-points): 8 s on 4 vCPUs (Intel Xeon).", "Our DFT code, HSE06 single point with band energies (8 atoms, 75 k-points, bands at 6 k-points): 50 s on 16 vCPUs (Intel Xeon).", "Our DFT code, r²SCAN single point with band energies (8 atoms, 135 k-points, bands at 4 k-points): 12 s on 4 vCPUs (Intel Xeon).", "Our DFT code, r²SCAN DFPT Γ-point phonons, permittivity and Born charges with their ground state (8 atoms, 120 k-points, further k-points of its own for the field's response): 37 s on 16 vCPUs (AMD EPYC).", "pydefect, finite-size charge corrections, 14 runs: 2 s each on 4 vCPUs (Intel Xeon), summing to 28 s.", "Its runs, timed or not, include those on the perfect crystal, and any on an element, but not those behind its hull of competing phases."]}}